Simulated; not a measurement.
{"formula": "K3P6N11", "space_group": "P4_132", "property": "point defect", "of": {"defect": "S on N's site", "site": ["N", "12d", 0.125, 0.1976, 0.4476]}, "method": {"name": "HSE06 supercell at one k-point, with the atoms held where r²SCAN left them after a search in PBEsol, and corrected for its size", "program": "VASP 6.6.1, with our DFT code for the band gap and the permittivities, and pydefect 0.10.1 for the correction"}, "notes": ["Charges from +1 to −3 were calculated, in a supercell of 80 atoms whose images lie 10.4 Å apart. There, at one mean-value k-point, away from Γ, VASP relaxed 21 defect structures with PBEsol, and then, with r²SCAN, the best at each charge that the defect held. A relaxation stops, often at its first step in the second functional, once it is predicted to gain under 4 meV more in the first or 8 meV in the second, and that gain is counted. One that runs out of steps may have up to 50 meV left. The size correction (after Kumagai and Oba) uses a static permittivity of 8.5. Of three sites it is on the one that is lowest at a charge of +1, by 0.70 and 2.44 eV in PBEsol. Its other charges were started only there, and on another site its levels may differ.", "Only the nearest neighbours are listed, so longer bonds may be left out.", "The remaining notes are on the crystal's structure and ground state.", "The gap in r²SCAN is typically 20 to 30% too narrow, by our tests."], "caution": "Some of these results are doubtful; see the notes after them.", "values": {"host_band_gap_eV": 5.39, "stable_charges": [1, -1, -3], "transition_levels": [{"charges": "+1/-1", "above_valence_band_eV": 3.5, "below_conduction_band_eV": 1.9}, {"charges": "-1/-3", "above_valence_band_eV": 4.53, "below_conduction_band_eV": 0.86}]}, "structure": {"cell": {"a": 10.409}, "sites": [["K", "4a", 0.375, 0.375, 0.375], ["K", "8c", 0.7506, 0.7506, 0.7506], ["P", "24e", 0.0334, 0.8221, 0.5516], ["N", "8c", 0.2037, 0.2037, 0.2037], ["N", "12d", 0.125, 0.1976, 0.4476], ["N", "24e", 0.0139, 0.3556, 0.2791]], "relaxed_in": "r²SCAN", "starting_structure": "a calculated one from the Materials Project"}, "ground_state": {"method": "r²SCAN", "program": "our DFT code", "energy_above_hull_meV_per_atom": 0, "magnetic_order": "none"}, "notes_on_the_results": {"notes": ["VASP then ran HSE06 on five of the defect's structures and on the perfect cell, with the atoms held. Those are the states that were stable in r²SCAN or might become so, and the hybrid hasn't tested any other charge. The valence-band top is the perfect cell's highest level, moved by r²SCAN's step from its k-point to the true top, and the gap of 5.4 eV is HSE06's by our DFT code.", "As the Fermi level rises through the gap, the defect's charge goes from +1 to −1, then −3. (+1/−1) lies 3.50 eV above the valence-band top and 1.90 eV below the conduction-band bottom. It takes more than one electron at once (negative U), and there the charge 0 lies 0.25 eV higher. (−1/−3) lies 4.53 eV above the valence-band top and 0.86 eV below the conduction-band bottom. It takes more than one electron at once (negative U), and there the charge −2 lies 0.21 eV higher.", "Counting from the valence-band top, the study from r²SCAN's energies, in the same gap, has (+1/−1) at 3.50 eV; (−1/−3) at 4.40 eV.", "At a charge of +1, it has 2 P at 2.11 Å, where N had 2 P at 1.63 Å, and lies 0.4 Å off the site. At a charge of −1, it has 2 P at 2.10 to 2.89 Å and 2 K at 2.83 to 3.04 Å, where N had 2 P at 1.63 Å, and lies 1.2 Å off the site. At a charge of −3, it has 1 P at 2.07 Å and 2 K at 2.83 to 2.88 Å, where N had 2 P at 1.63 Å (of which 1 P is now 3.22 Å away), and lies 1.9 Å off the site, and one K atom has moved 1.0 Å away from the defect's site.", "HSE06 often makes so wide a gap too narrow, by a few tenths of an eV or, in the widest, by over 2 eV, so levels may lie further from one edge or both than is given, and one just inside the true gap may be missed."], "on_the_method": {"known_error": "Twenty donors' levels were 0.13 eV from measured ones on average, but the eight deeper than 0.1 eV were 0.3 off and the worst 1.2."}}, "run_times": {"this_property": ["Our DFT code, r²SCAN single point (80 atoms, 3×3×3 k-mesh): 14 s on 16 vCPUs (Intel Xeon).", "Our DFT code, HSE06 single point (80 atoms, 4 k-points): 1.7 min on 32 vCPUs (Intel Xeon).", "Our DFT code, r²SCAN single point with band energies (80 atoms, 3×3×3 k-mesh, bands at 4 k-points): 13 s on 16 vCPUs (AMD EPYC).", "Our DFT code, r²SCAN DFPT Γ-point phonons, permittivity and Born charges with their ground state (80 atoms, 3×3×3 k-mesh, further k-points of its own for the field's response): 4.7 min on 16 vCPUs (AMD EPYC).", "pydefect, finite-size charge corrections, 26 runs: 2 to 4 s each on 4 vCPUs, summing to 58 s.", "Its runs, timed or not, include those on the perfect crystal, and the semilocal search for the defect's structures."]}}